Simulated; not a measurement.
{"formula": "Ti3WIr2", "space_group": "Cmmm", "property": "surface energy and work function", "of": {"face": "(1 1 0)", "terminations": ["Ti, with W at 0.69 Å beneath it as cut", "Ir, with Ti at 0.70 Å and Ir at 1.41 Å beneath it as cut"]}, "method": {"name": "r²SCAN on a slab", "program": "dft", "known_error": "In our r²SCAN tests, work functions were 0.2 eV too low on average and up to 0.7 (37 faces of 16 crystals), and five elements' mean surface energies within 21% of measurement; compounds' are untested."}, "notes": ["The surface stress is rough: in our test on one face of a metal, it went from 0.8 to 1.9 N/m with the mesh and the thickness.", "The slab's two sides differ, so its energy and stress are their means, and any pair of numbers is in the order of the terminations.", "The slab is bare and stoichiometric. A learned potential (PET-OMat) chose its cut and starting positions, from which r²SCAN relaxed it, with its middle held. A reconstruction may have been missed, and no other thickness was tried.", "The values leave out spin–orbit coupling."], "structure": {"cell": {"a": 4.403, "b": 13.183, "c": 3.109}, "sites": [["Ti", "2a", 0, 0, 0], ["Ti", "4i", 0, 0.3357, 0], ["W", "2c", 0.5, 0, 0.5], ["Ir", "4j", 0, 0.1683, 0.5]], "relaxed_in": "r²SCAN", "starting_structure": "a guess, made by putting other elements into another crystal's structure, and relaxing or resizing it with learned potentials", "slab": {"atoms": 24, "thickness_A": 16.7, "surface_cell": {"a": 3.11, "b": 6.95, "gamma": 90.0}}}, "values": {"mean_surface_energy_J_per_m2": 2.93, "work_function_eV": [3.98, 4.13], "mean_tensile_surface_stress_averaged_over_directions_N_per_m": 2.8, "outer_atoms_move_out_from_slab_middle_A": [{"Ti": -0.08}, {"Ir": -0.24}]}, "ground_state": {"method": "r²SCAN", "program": "dft", "energy_above_hull_meV_per_atom": 0, "magnetic_order": "none"}, "notes_on_the_results": {"notes": ["The cut breaks 27.8 Ti–Ir (2.70 Å), 13.9 Ti–Ti (3.09 to 3.15 Å), 9.3 Ti–W (2.69 Å), 9.3 W–Ir (3.13 Å) and 4.6 Ir–Ir (3.08 Å) bonds per nm², for the two new faces together.", "Another cut of this face gives 2.9 J/m², as the mean of its two sides.", "Another cut of this face gives 2.99 J/m²."]}, "run_times": {"this_property": ["The learned potential PET-OMat, first guess at the structure, which DFT may not use (6 atoms): 8 s on 4 vCPUs (AMD EPYC).", "The learned potential PET-OMat, screening and relaxations of candidate slabs, 3 runs (at most 112 atoms): from 29 s (1 face) to 4.2 min (13 faces) on 16 vCPUs (AMD EPYC), summing to 6.5 min.", "r²SCAN relaxation in a fixed cell, 7 runs (cell with vacuum): from 10 s (12 atoms, 108 k-points, 6 steps) to 3.1 min (30 atoms, 48 k-points, 6 steps) on 16 vCPUs, summing to 10 min.", "r²SCAN single point (12 atoms, 234 k-points, cell with vacuum): 59 s on 4 vCPUs (Intel Xeon).", "r²SCAN single point, 12 runs: from 9 s (6 atoms, 2,268 k-points) to 2.7 min (60 atoms, 54 k-points, cell with vacuum) on 16 vCPUs, summing to 13 min.", "Together these used 8.0 vCPU-hours.", "These runs were for 7 cuts of its faces together."]}}